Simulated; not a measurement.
{"formula": "La12In3Sn", "space_group": "P4/mmm", "property": "magnetic moments under pressure", "method": {"name": "r²SCAN, from cells of slightly less and more volume with the shape and atoms relaxed, at 0 K", "program": "dft", "known_error": "In our tests of r²SCAN on three strongly magnetic metals, the net moment's fall with pressure was within 12% of the measured one in two of them, but three times too small in YFe₂, and in 29 crystals whose d ln m/d ln V was 1 or more, another meta-GGA found no magnetic order in half, and typically differed by a factor of two in the rest."}, "notes": ["The values leave out spin–orbit coupling."], "caution": "The crystal's structure or ground state is in some doubt; see the notes after the results.", "values": {"log_moment_slope_with_log_volume": 8.73, "hydrostatic_bulk_modulus_GPa": 38.0}, "structure": {"cell": {"a": 5.07, "c": 20.31}, "sites": [["La", "1a", 0, 0, 0], ["La", "1b", 0, 0, 0.5], ["La", "2g", 0, 0, 0.2499], ["La", "4i", 0, 0.5, 0.1257], ["La", "4i", 0, 0.5, 0.3767], ["In", "1c", 0.5, 0.5, 0], ["In", "2h", 0.5, 0.5, 0.2506], ["Sn", "1d", 0.5, 0.5, 0.5]], "relaxed_in": "r²SCAN", "starting_structure": "a calculated one from the Alexandria database"}, "ground_state": {"method": "r²SCAN", "program": "dft", "energy_above_hull_meV_per_atom": 3, "magnetic_order": "ferromagnetic", "kind_of_order_is_decided_in_this_method": false}, "notes_on_the_results": {"notes": ["With 2% less and more volume (steps of 0.02 in ln V), and the shape and atoms relaxed, in the same magnetic order, the pressure changes by +0.79 and −0.73 GPa, which is a bulk modulus of 38.0 GPa. Each 1% of volume changes a by 0.34% and c by 0.33%.", "The integral of the spin density's size, which is 0.23 μB per atom, changes by −16.94% when squeezed and by +17.99% when stretched, so d ln m/d ln V is 8.73. The net moment changes by −0.550 and +0.574 μB per formula unit.", "The remaining notes are on the crystal's structure and ground state.", "The magnetic order is undecided, since the lowest states are too close to rank with confidence. DFT often gives a metal weak moments that the real one lacks, so this one's may not be real."]}, "run_times": {"this_property": ["r²SCAN relaxation in a fixed cell, 5 runs (16 atoms, 196 k-points, spin-polarised): from 63 s (1 step) to 2.2 min (3 steps) on 16 vCPUs, summing to 7.8 min."]}}